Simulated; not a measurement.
{"subject": "A step of wet etching: the Si–Ge bond of Si(GeH₃)(OH)₂–GeH₃, attacked in water by HF₂⁻ with NH₄⁺, with 3 further water molecules", "context": "The cluster is a free molecule that stands for one site of SiGe, with no lattice to hold it. The etchant is met in buffered HF. Clusters and etchants are crossed systematically, so this needn't be a workable etch, and one step's rate isn't a film's etch rate.", "cluster_smiles": "O[Si:1](O)([GeH3])[GeH3:2]", "etchant_smiles": "[F-:3].F.[NH4+]", "numbered_atoms": "1 is the centre, 2 leaves it, and 3 or an atom like it attacks. Protons on N, O, S and halogens are free to move, so the names are of the starting forms.", "total_charge": 0, "method": {"search": "A learned potential (OrbMol-v2), with a correction for the solvent that we fitted to DFT, searched at random for the complexes, intermediates and saddles, with protons passing directly or by way of the other molecules. It kept only paths on which the named etchant breaks the named bond, though a water may bind the centre too, and which leave the cluster's other bonds whole. So an attack by another of the molecules, on another bond or on a capping group may be faster. Most of that search ran on a quicker network that we taught to copy the potential, which then refined the lowest. All structures are closed shells, so no path by way of radicals, or of the solid's own electrons and holes, was searched.", "structures_and_vibrations": "B3LYP-D4 in PySCF, in a C-PCM continuum of water with SMD's radii (but at least 2 Å for metals), then converged the lowest candidates, followed each saddle downhill to both its ends by relaxations in short steps, and gave the vibrations, by differences of its forces. Its basis is def2-SVP on H to F, and def2-TZVP on heavier atoms without the main groups' f functions, with diffuse functions on N, chalcogens and halogens. Every structure, vibration and energy here is from DFT or beyond. ", "energies": "Final energies are single points by PySCF, in the def2-TZVPD basis with density fitting, in SMD's continuum of water at 25 °C, with SMD18's radii for Br and I and at least 2 Å for each metal. Elements past Kr have def2's scalar-relativistic core potentials, and there is no other relativity, no spin–orbit coupling and no counterpoise correction. The second continuum is C-PCM, with 1.2 times the van der Waals radii (1.32 Å for H, and at least 2.4 Å for metals) and no surface tensions. The values in a vacuum are on the same structures. There most ions with two or more negative charges don't bind their last electrons, which only the basis holds in. CCSD(T) is a composite estimate of its basis limit in a vacuum, with ωB97M-V's solvation energy added: Hartree–Fock in quadruple zeta, MP2's correlation extrapolated from triple and quadruple zeta (both by PySCF), and Psi4's DLPNO-CCSD(T) less its local MP2 in triple zeta, with its normal cut-offs, but for a tight one on pairs and looser ones on triples. The bases are jun-cc-pV(n+d)Z for H, B to F and Al to Cl, cc-pwCVnZ for the d block, and aug-cc-pwCVnZ less its highest diffuse shell for the heavier p block, with core potentials from Cu on. The d block's outer cores and the heavier p block's d shells are correlated, and other cores are frozen. On 14 small reactions of ours, the local approximation was 0.014 eV (0.6% of their mean size) from canonical CCSD(T) on average, and at most 0.04 eV (3%), and bound every complex a little too weakly.", "charges_and_bond_orders": "Charges, Wiberg's bond orders (both in intrinsic atomic orbitals) and frontier levels are ωB97M-V's in SMD. Atoms are numbered by their lines in that point's own structure, and angles are in degrees.", "free_energies": "A free energy adds to each method's energy the zero-point and thermal terms of a rigid rotor and harmonic oscillator, with Grimme's free-rotor entropy for soft modes, at 1 mol/L. Each state is the lowest arrangement that was found for it, with no symmetry number or entropy of conformers, so values are for one bond. Changes of conformer and of hydrogen bonds, the moves of protons away from an intermediate's centre or within the reactants' and products' complexes, and a metal's uptake of water are all taken to be fast.", "barriers_and_rates": "The barrier is the largest rise in free energy along the path, from the separate reactants, their complex, or any intermediate that is reached before that rise's top. B3LYP-D4, with estimated thermal terms, judges which minima off the path are so reached. But where such a minimum seemed deep enough to raise the barrier, and its way in lay within about 30 kJ/mol of that top, ωB97M-V at 25 °C settles it for all methods. Every method's barrier is along the path that is lowest by ωB97M-V, which needn't be its own lowest. Rates are Eyring's, with no tunnelling or recrossing. The continuum is that of pure water at 25 °C at every temperature, which is a rough stand-in for a hot or concentrated bath, and its own entropy is counted in the energy. Bringing molecules together costs a gas's entropy here, so a barrier from the separate reactants probably grows too fast with temperature, by roughly 15 kJ/mol in 100 K, and these rates give no reliable activation energy."}, "known_errors": "These calculations missed their check against measurements, in every method. On 31 measured rates of molecules in water, ωB97M-V's barriers are 13 kJ/mol (17%) off on average, which is over a hundredfold in rate. It orders 49 of 53 clearly different pairs of molecules' rates rightly, but its differences are about as far off as the measured ones are large. Against 19 etch rates of Si, Ge and their compounds, each taken as one site's barrier, it's 27 kJ/mol (30%) off, and orders only 16 of 21 clear pairs rightly, so it doesn't predict selectivities. Its 22 activation energies are 30 kJ/mol (51%) too low on average. No molecule tested an oxidation, fluoride's attack on Si, or any bond of Si or Ge but Si–O, and nothing tested HfO₂, ZrO₂, a low-k film or any III–V compound but AlN. For bonds of Ge, ωB97M-V rightly makes SiGe slower than Si in TMAH, but with a barrier 40 kJ/mol (46%) too high. That of Ge in H₂O₂ is 57 (83%) too high, which wrongly makes it slower than Si there, though it really etches far faster. In our own tests, three new searches in place of the one, with an earlier and less thorough way of following them up, moved 102 barriers by 4 kJ/mol (6%) on average, 13 of them by over 10, and by at most 26. Converging and vibrating the structures again in a triple-zeta basis on every atom moved 21 smaller cases' barriers by 1.2 kJ/mol (1.4%) on average, and by at most 4. The forces leave out the grid's response. Adding it, on a finer grid, moved 34 structures' free energies by 0.3 kJ/mol on average (0.4% of a typical barrier), and by at most 3.", "separate_reactants": {"about": "The zero of every level is the cluster alone at 1 mol/L, and the etchant together with its waters at 1 mol/L, each in the continuum. That leaves out the coming together of HF₂⁻ and NH₄⁺ from a dilute bath, whose free energy is +11 kJ/mol by ωB97M-V at 1 mol/L, from three waters round each.", "cluster": {"centre": "Si2", "centre's_charge": 1.14, "centre's_neighbours": [{"atoms": "Si2–Ge5", "group": "GeH₃, which leaves", "length_ang": 2.399, "bond_order": 0.91, "charge": 0.15}, {"atoms": "Si2–O1", "group": "OH", "length_ang": 1.664, "bond_order": 0.75, "charge": -0.91, "hydrogen_bonds_accepted": 0, "angle_from_the_leaving_atom": 110}, {"atoms": "Si2–O3", "group": "OH", "length_ang": 1.664, "bond_order": 0.75, "charge": -0.91, "hydrogen_bonds_accepted": 0, "angle_from_the_leaving_atom": 110}, {"atoms": "Si2–Ge4", "group": "GeH₃", "length_ang": 2.386, "bond_order": 0.94, "charge": 0.19, "angle_from_the_leaving_atom": 115}], "highest_filled_eV": -9.09, "lowest_empty_eV": 0.843}, "etchant_with_its_waters": {"molecules": "HF₂⁻ + NH₄⁺ + 3 H₂O", "highest_filled_eV": -11.541}}, "mechanism": "associative: the centre takes a new group, and the bond breaks afterwards", "lowest_path_found": [{"point": "the reactants' complex", "molecules": "Ge₂SiH₈O₂ + HF₂⁻ + NH₄⁺ + 3 H₂O", "free_energy_at_25_C_kJ_per_mol": {"ωB97M-V": 16.3, "PBE0-D3(BJ)": 8.0, "r²SCAN-D4": 7.8, "LC-ωPBE-D3(BJ)": 14.6, "ωB97M-V in C-PCM": 16.9}, "energy_without_thermal_terms_by_ωB97M-V_kJ_per_mol": -47.9, "centre": "Si2", "centre's_charge": 1.11, "centre's_neighbours": [{"atoms": "Si2–Ge5", "group": "GeH₃, which leaves", "length_ang": 2.4, "bond_order": 0.92, "charge": 0.16}, {"atoms": "Si2–O1", "group": "OH", "length_ang": 1.66, "bond_order": 0.76, "charge": -0.9, "hydrogen_bonds_accepted": 1, "angle_from_the_leaving_atom": 109}, {"atoms": "Si2–O3", "group": "OH", "length_ang": 1.661, "bond_order": 0.75, "charge": -0.9, "hydrogen_bonds_accepted": 1, "angle_from_the_leaving_atom": 110}, {"atoms": "Si2–Ge4", "group": "GeH₃", "length_ang": 2.388, "bond_order": 0.94, "charge": 0.19, "angle_from_the_leaving_atom": 116}]}, {"point": "saddle 1", "what": "Between the two ends of its descents, Si2–F6 forms.", "unstable_mode_per_cm": "79i", "that_mode_mostly_changes": ["Si2–F6"], "free_energy_at_25_C_kJ_per_mol": {"ωB97M-V": 42.3, "PBE0-D3(BJ)": 45.5, "r²SCAN-D4": 40.1, "LC-ωPBE-D3(BJ)": 44.2, "ωB97M-V in C-PCM": 48.7}, "energy_without_thermal_terms_by_ωB97M-V_kJ_per_mol": -25.2, "centre": "Si2", "centre's_charge": 1.14, "centre's_neighbours": [{"atoms": "Si2–Ge5", "group": "GeH₃, which leaves", "length_ang": 2.39, "bond_order": 0.92, "charge": 0.17}, {"atoms": "Si2–O1", "group": "OH", "length_ang": 1.691, "bond_order": 0.69, "charge": -0.86, "hydrogen_bonds_accepted": 1, "angle_from_the_leaving_atom": 119}, {"atoms": "Si2–O3", "group": "OH", "length_ang": 1.715, "bond_order": 0.65, "charge": -0.89, "hydrogen_bonds_accepted": 1, "angle_from_the_leaving_atom": 97}, {"atoms": "Si2–Ge4", "group": "GeH₃", "length_ang": 2.39, "bond_order": 0.92, "charge": 0.18, "angle_from_the_leaving_atom": 119}, {"atoms": "Si2–F6", "group": "F", "length_ang": 2.227, "bond_order": 0.19, "charge": -0.66, "hydrogen_bonds_accepted": 2, "angle_from_the_leaving_atom": 80}]}, {"point": "intermediate 1", "what": "an adduct", "molecules": "Ge₂SiH₈O₂F⁻ + HF + NH₄⁺ + 3 H₂O", "free_energy_at_25_C_kJ_per_mol": {"ωB97M-V": 35.7, "PBE0-D3(BJ)": 35.6, "r²SCAN-D4": 29.5, "LC-ωPBE-D3(BJ)": 37.5, "ωB97M-V in C-PCM": 34.5}, "energy_without_thermal_terms_by_ωB97M-V_kJ_per_mol": -31.1, "centre": "Si2", "centre's_charge": 1.2, "centre's_neighbours": [{"atoms": "Si2–Ge5", "group": "GeH₃, which leaves", "length_ang": 2.402, "bond_order": 0.89, "charge": 0.13}, {"atoms": "Si2–O1", "group": "OH", "length_ang": 1.709, "bond_order": 0.67, "charge": -0.87, "hydrogen_bonds_accepted": 1, "angle_from_the_leaving_atom": 120}, {"atoms": "Si2–O3", "group": "OH", "length_ang": 1.757, "bond_order": 0.58, "charge": -0.9, "hydrogen_bonds_accepted": 1, "angle_from_the_leaving_atom": 93}, {"atoms": "Si2–Ge4", "group": "GeH₃", "length_ang": 2.402, "bond_order": 0.89, "charge": 0.14, "angle_from_the_leaving_atom": 122}, {"atoms": "Si2–F6", "group": "F", "length_ang": 1.88, "bond_order": 0.35, "charge": -0.65, "hydrogen_bonds_accepted": 1, "angle_from_the_leaving_atom": 85}]}, {"point": "saddle 2", "what": "Between the two ends of its descents, Si2–Ge5 breaks.", "unstable_mode_per_cm": "95i", "that_mode_mostly_changes": ["Si2–Ge5"], "free_energy_at_25_C_kJ_per_mol": {"ωB97M-V": 41.8, "PBE0-D3(BJ)": 43.0, "r²SCAN-D4": 35.1, "LC-ωPBE-D3(BJ)": 60.9, "ωB97M-V in C-PCM": 38.0}, "energy_without_thermal_terms_by_ωB97M-V_kJ_per_mol": -20.9, "centre": "Si2", "centre's_charge": 1.47, "centre's_neighbours": [{"atoms": "Si2–Ge5", "group": "GeH₃, which leaves", "length_ang": 3.041, "bond_order": 0.34, "charge": -0.28}, {"atoms": "Si2–O1", "group": "OH", "length_ang": 1.676, "bond_order": 0.7, "charge": -0.87, "hydrogen_bonds_accepted": 1, "angle_from_the_leaving_atom": 84}, {"atoms": "Si2–O3", "group": "OH", "length_ang": 1.656, "bond_order": 0.73, "charge": -0.88, "hydrogen_bonds_accepted": 1, "angle_from_the_leaving_atom": 88}, {"atoms": "Si2–Ge4", "group": "GeH₃", "length_ang": 2.379, "bond_order": 0.91, "charge": 0.17, "angle_from_the_leaving_atom": 81}, {"atoms": "Si2–F6", "group": "F", "length_ang": 1.673, "bond_order": 0.52, "charge": -0.63, "hydrogen_bonds_accepted": 0, "angle_from_the_leaving_atom": 177}], "other_imaginary_modes_counted_as_real_per_cm": ["42i"]}, {"point": "intermediate 2", "what": "an intermediate with the bond broken and a new group on the centre", "molecules": "GeSiH₅O₂F + GeH₃⁻ + HF + NH₄⁺ + 3 H₂O", "free_energy_at_25_C_kJ_per_mol": {"ωB97M-V": 26.0, "PBE0-D3(BJ)": 27.9, "r²SCAN-D4": 19.3, "LC-ωPBE-D3(BJ)": 49.4, "ωB97M-V in C-PCM": 22.6}, "energy_without_thermal_terms_by_ωB97M-V_kJ_per_mol": -35.3, "centre": "Si2", "centre's_charge": 1.61, "centre's_neighbours": [{"atoms": "Si2–Ge5", "group": "GeH₃, which leaves", "length_ang": 4.118, "bond_order": 0, "charge": -0.35}, {"atoms": "Si2–O1", "group": "OH", "length_ang": 1.64, "bond_order": 0.76, "charge": -0.9, "hydrogen_bonds_accepted": 1, "angle_from_the_leaving_atom": 48}, {"atoms": "Si2–O3", "group": "OH", "length_ang": 1.639, "bond_order": 0.75, "charge": -0.91, "hydrogen_bonds_accepted": 1, "angle_from_the_leaving_atom": 96}, {"atoms": "Si2–Ge4", "group": "GeH₃", "length_ang": 2.379, "bond_order": 0.91, "charge": 0.15, "angle_from_the_leaving_atom": 81}, {"atoms": "Si2–F6", "group": "F", "length_ang": 1.621, "bond_order": 0.62, "charge": -0.59, "hydrogen_bonds_accepted": 0, "angle_from_the_leaving_atom": 152}]}, {"point": "saddle 3", "what": "Between the two ends of its descents, H12 moves from O1 to Ge5, H20 moves from F7 to O9 and H26 moves from O9 to O1.", "unstable_mode_per_cm": "1322i", "that_mode_mostly_changes": ["O1–H12", "Ge5–H12"], "free_energy_at_25_C_kJ_per_mol": {"ωB97M-V": 31.8, "PBE0-D3(BJ)": 26.9, "r²SCAN-D4": 13.5, "LC-ωPBE-D3(BJ)": 43.7, "ωB97M-V in C-PCM": 31.3}, "energy_without_thermal_terms_by_ωB97M-V_kJ_per_mol": -13.7, "centre": "Si2", "centre's_charge": 1.59, "centre's_neighbours": [{"atoms": "Si2–Ge5", "group": "GeH₃, which leaves", "length_ang": 4.081, "bond_order": 0, "charge": -0.12}, {"atoms": "Si2–O1", "group": "OH", "length_ang": 1.612, "bond_order": 0.85, "charge": -0.98, "hydrogen_bonds_accepted": 1, "angle_from_the_leaving_atom": 43}, {"atoms": "Si2–O3", "group": "OH", "length_ang": 1.645, "bond_order": 0.75, "charge": -0.92, "hydrogen_bonds_accepted": 1, "angle_from_the_leaving_atom": 102}, {"atoms": "Si2–Ge4", "group": "GeH₃", "length_ang": 2.379, "bond_order": 0.9, "charge": 0.13, "angle_from_the_leaving_atom": 79}, {"atoms": "Si2–F6", "group": "F", "length_ang": 1.635, "bond_order": 0.6, "charge": -0.59, "hydrogen_bonds_accepted": 0, "angle_from_the_leaving_atom": 147}], "other_changing_bonds": [{"atoms": "O1–H12", "length_ang": 1.251, "bond_order": 0.37}, {"atoms": "Ge5–H12", "length_ang": 1.854, "bond_order": 0.55}, {"atoms": "F7–H20", "length_ang": 1.088, "bond_order": 0.46}, {"atoms": "O9–H20", "length_ang": 1.273, "bond_order": 0.36}]}, {"point": "the products' complex", "molecules": "GeSiH₅O₂F + GeH₄ + F⁻ + NH₄⁺ + 3 H₂O", "free_energy_at_25_C_kJ_per_mol": {"ωB97M-V": -88.1, "PBE0-D3(BJ)": -74.7, "r²SCAN-D4": -89.1, "LC-ωPBE-D3(BJ)": -79.9, "ωB97M-V in C-PCM": -82.5}, "energy_without_thermal_terms_by_ωB97M-V_kJ_per_mol": -151.3, "centre": "Si2", "centre's_charge": 1.63, "centre's_neighbours": [{"atoms": "Si2–Ge5", "group": "GeH₄, which leaves", "length_ang": 4.458, "bond_order": 0, "charge": 0.39}, {"atoms": "Si2–O1", "group": "OH", "length_ang": 1.638, "bond_order": 0.76, "charge": -0.92, "hydrogen_bonds_accepted": 1}, {"atoms": "Si2–O3", "group": "OH", "length_ang": 1.62, "bond_order": 0.81, "charge": -0.94, "hydrogen_bonds_accepted": 0}, {"atoms": "Si2–Ge4", "group": "GeH₃", "length_ang": 2.381, "bond_order": 0.89, "charge": 0.11}, {"atoms": "Si2–F6", "group": "F", "length_ang": 1.628, "bond_order": 0.6, "charge": -0.59, "hydrogen_bonds_accepted": 0}]}], "barrier": {"at_25_C_kJ_per_mol": {"ωB97M-V": 42.3, "PBE0-D3(BJ)": 45.5, "r²SCAN-D4": 40.1, "LC-ωPBE-D3(BJ)": 60.9, "ωB97M-V in C-PCM": 48.7}, "range_over_the_methods_kJ_per_mol": 20.8, "that_range_as_percent_of_ωB97M-V's_barrier": 49, "by_ωB97M-V_it_runs": "from the separate reactants to saddle 1", "its_parts_by_ωB97M-V_kJ_per_mol": {"energy_in_a_vacuum": -30.9, "the_continuum": 5.7, "zero_point_energy": 11.0, "thermal_enthalpy": -1.9, "minus_T_times_entropy": 58.5}, "the_same_rise_by_the_structures'_B3LYP-D4_kJ_per_mol": 49.2}, "rates": [{"celsius": 25, "barrier_by_ωB97M-V_kJ_per_mol": 42.3, "log10_of_the_rate_per_second_with_1_mol_per_L_of_etchant_with_its_parts_together": {"ωB97M-V": 5.4, "PBE0-D3(BJ)": 4.8, "r²SCAN-D4": 5.8, "LC-ωPBE-D3(BJ)": 2.1, "ωB97M-V in C-PCM": 4.3}}, {"celsius": 80, "barrier_by_ωB97M-V_kJ_per_mol": 53.5, "log10_of_the_rate_per_second_with_1_mol_per_L_of_etchant_with_its_parts_together": {"ωB97M-V": 5.0, "PBE0-D3(BJ)": 4.5, "r²SCAN-D4": 5.3, "LC-ωPBE-D3(BJ)": 2.2, "ωB97M-V in C-PCM": 4.0}}], "net_reaction": {"about": "That bond's reaction with the neutral reagent, between separate molecules in the continuum with no explicit water, each at 1 mol/L but for water, which is pure. Against eight measured equilibria, ωB97M-V's net reactions are 28 kJ/mol (109%) too favourable for the four in which HF replaces a borate's OH, and 6 (47%) off on average for the rest. Against the NBS tables (Wagman et al., J. Phys. Chem. Ref. Data 11, Suppl. 2, 1982), ωB97M-V in SMD hydrates a lone HF 14 kJ/mol (43%) too weakly, and a water 4 kJ/mol (16%) too strongly, which by itself makes the side with HF too high.", "smiles": "F + O[Si](O)([GeH3])[GeH3] >> O[Si](O)(F)[GeH3] + [GeH4]", "free_energy_at_25_C_kJ_per_mol": {"ωB97M-V": -146.1, "PBE0-D3(BJ)": -128.3, "r²SCAN-D4": -145.7, "LC-ωPBE-D3(BJ)": -135.7, "CCSD(T)": -141.7, "ωB97M-V in C-PCM": -146.4}, "energy_without_thermal_terms_by_ωB97M-V_kJ_per_mol": -138.9}, "starts_in_the_search": 9552, "series": ["Si–GeH₃, with OH or GeH₃ on the centre, in which what changes is the number of GeH₃ groups on the centre", "Si(GeH₃)–GeH₃, with H or OH on the centre, in which what changes is the number of OH groups on the centre", "Si(GeH₃)–GeH₃, with OH or F on the centre, in which what changes is the number of F groups on the centre", "M(OH)₂ with two M′H₃ groups, one of which leaves, in which what changes is the elements M and M′", "Si(GeH₃)(OH)₂–GeH₃ with each etchant"], "structures_ang": {"the separate cluster": ["O -1.335 -1.035 1.150", "Si -0.541 0.064 0.185", "O -1.574 1.255 -0.349", "Ge 1.015 1.164 1.622", "Ge 0.428 -1.064 -1.697", "H -1.884 -1.717 0.731", "H -2.167 1.060 -1.092", "H 0.290 1.842 2.804", "H 2.030 0.153 2.190", "H 1.793 2.245 0.845", "H 1.190 -0.071 -2.600", "H 1.421 -2.152 -1.238", "H -0.665 -1.744 -2.552"], "the reactants' complex": ["O 1.348 -0.167 0.714", "Si 0.338 -1.406 0.265", "O -0.917 -0.852 -0.670", "Ge 1.606 -2.821 -1.182", "Ge -0.531 -2.451 2.243", "F -1.216 2.792 1.362", "F 0.061 3.756 -0.304", "N 0.029 0.503 -2.964", "O -2.656 0.732 0.546", "O 0.461 1.287 2.753", "O 1.777 1.820 -1.231", "H 1.061 0.382 1.503", "H -1.605 -0.264 -0.235", "H 2.856 -3.374 -0.469", "H 0.763 -4.018 -1.668", "H 2.073 -2.032 -2.426", "H 0.598 -3.102 3.070", "H -1.240 -1.418 3.148", "H -1.554 -3.553 1.890", "H -0.529 3.323 0.455", "H 0.491 -0.118 -3.636", "H -0.483 -0.061 -2.251", "H -0.619 1.122 -3.461", "H 0.746 1.070 -2.440", "H -3.365 1.054 -0.031", "H -2.160 1.541 0.833", "H -0.200 1.870 2.299", "H -0.066 0.698 3.316", "H 1.214 2.554 -0.901", "H 1.715 1.134 -0.528"], "saddle 1": ["O 1.457 -0.858 0.447", "Si -0.082 -1.240 -0.139", "O -0.531 -2.317 1.118", "Ge -0.061 -2.606 -2.100", "Ge -1.866 0.323 0.158", "F 0.512 0.321 -1.611", "F 1.173 2.662 2.172", "N 1.077 2.741 -0.646", "O 1.393 0.392 2.852", "O -0.751 0.706 -3.905", "O -0.848 -0.979 3.523", "H 1.941 -0.279 -0.164", "H 0.009 -3.116 1.226", "H -0.228 -4.111 -1.771", "H -1.216 -2.227 -3.055", "H 1.254 -2.454 -2.896", "H -2.613 0.561 -1.172", "H -2.919 -0.156 1.188", "H -1.358 1.698 0.644", "H 1.244 1.659 2.498", "H 1.118 2.706 0.393", "H 0.860 1.782 -1.036", "H 0.343 3.398 -0.930", "H 1.976 3.072 -1.012", "H 1.522 -0.099 1.999", "H 0.550 0.005 3.214", "H -1.195 -0.136 -4.084", "H -0.287 0.554 -3.045", "H -1.672 -0.475 3.431", "H -0.801 -1.529 2.703"], "intermediate 1": ["O 1.515 -0.840 -0.349", "Si -0.102 -1.169 -0.789", "O -0.355 -2.205 0.606", "Ge -0.449 -2.841 -2.478", "Ge -1.845 0.354 -0.146", "F 0.161 0.014 -2.228", "F 2.078 2.910 0.474", "N 0.787 2.655 -1.931", "O 1.916 0.892 1.675", "O -0.235 0.980 3.222", "O -0.999 -1.609 3.140", "H 1.994 -0.349 -1.036", "H 0.213 -2.991 0.639", "H -0.520 -4.291 -1.930", "H -1.778 -2.609 -3.242", "H 0.660 -2.835 -3.561", "H -2.821 0.610 -1.322", "H -2.719 -0.079 1.056", "H -1.264 1.746 0.216", "H 1.998 1.966 1.050", "H 1.288 2.772 -1.020", "H 0.545 1.647 -2.073", "H -0.073 3.213 -1.920", "H 1.385 2.980 -2.698", "H 1.756 0.184 0.994", "H 1.098 0.921 2.258", "H -0.911 1.492 2.751", "H -0.577 0.046 3.224", "H -1.957 -1.727 3.224", "H -0.792 -1.835 2.192"], "saddle 2": ["O 1.198 -1.183 -1.045", "Si 0.596 0.355 -1.331", "O -0.486 0.926 -0.214", "Ge 1.708 1.869 -2.790", "Ge 2.825 1.244 0.537", "F -0.584 -0.184 -2.387", "F -2.651 -2.735 -0.955", "N -3.093 -0.015 -0.583", "O -0.591 -2.845 0.208", "O -1.104 -1.620 2.527", "O -0.037 0.926 2.470", "H 2.004 -1.198 -0.506", "H -0.251 1.018 0.740", "H 3.189 1.462 -2.939", "H 1.670 3.289 -2.190", "H 1.092 1.941 -4.213", "H 2.659 1.026 2.115", "H 3.198 2.783 0.611", "H 4.308 0.682 0.440", "H -1.712 -2.798 -0.439", "H -3.511 0.435 -1.404", "H -3.691 0.155 0.233", "H -2.136 0.381 -0.415", "H -3.013 -1.041 -0.750", "H -0.739 -2.393 1.089", "H 0.078 -2.292 -0.267", "H -0.758 -2.091 3.300", "H -0.705 -0.720 2.572", "H -0.398 1.633 3.029", "H 0.935 0.989 2.556"], "intermediate 2": ["O 1.229 -0.921 -0.922", "Si 0.491 0.254 -1.797", "O -0.757 0.942 -0.988", "Ge 2.014 1.850 -2.689", "Ge 3.175 0.437 1.322", "F -0.252 -0.542 -2.997", "F -2.157 -3.184 -1.034", "N -3.093 -0.587 -0.328", "O -0.402 -2.615 0.496", "O -1.639 -0.809 2.121", "O -0.309 1.540 1.584", "H 1.914 -0.594 -0.239", "H -0.597 1.241 -0.050", "H 3.227 1.143 -3.323", "H 2.507 2.762 -1.552", "H 1.320 2.715 -3.759", "H 2.308 1.525 2.134", "H 4.377 1.445 1.037", "H 3.817 -0.202 2.635", "H -1.381 -2.963 -0.374", "H -3.003 -1.526 -0.751", "H -2.380 0.042 -0.746", "H -2.872 -0.665 0.683", "H -4.037 -0.214 -0.471", "H -0.812 -2.004 1.162", "H 0.240 -2.051 -0.002", "H -1.799 -0.978 3.062", "H -1.150 0.047 2.072", "H -0.635 2.383 1.938", "H 0.656 1.528 1.773"], "saddle 3": ["O 0.633 0.775 -1.401", "Si 0.731 1.889 -0.241", "O 0.734 1.260 1.279", "Ge -1.023 3.494 -0.337", "Ge -2.206 -0.303 -2.038", "F 2.170 2.646 -0.411", "F 3.465 -1.706 0.381", "N -1.276 -0.716 1.644", "O 1.654 -1.645 -1.132", "O 2.874 0.087 2.277", "O -0.574 -2.855 -0.111", "H -0.515 0.379 -1.705", "H 1.564 0.831 1.651", "H -0.737 4.704 0.576", "H -2.343 2.846 0.129", "H -1.229 4.011 -1.774", "H -3.061 0.117 -3.292", "H -3.268 -0.080 -0.892", "H -2.308 -1.880 -2.167", "H 2.627 -1.676 -0.312", "H -2.156 -0.333 1.279", "H -1.012 -1.549 1.074", "H -1.407 -0.989 2.624", "H -0.531 0.012 1.574", "H 0.889 -2.150 -0.757", "H 1.316 -0.703 -1.237", "H 3.616 0.704 2.366", "H 3.164 -0.573 1.602", "H -1.240 -2.814 -0.823", "H -0.551 -3.783 0.174"], "the products' complex": ["O 1.865 -1.248 -0.777", "Si 0.635 -2.014 -0.013", "O -0.748 -1.969 -0.853", "Ge 0.501 -1.250 2.238", "Ge -3.608 -1.153 1.048", "F 1.040 -3.589 0.055", "F -1.327 0.097 -2.146", "N -0.894 1.895 -0.259", "O 1.228 0.401 -2.726", "O 1.798 2.494 -0.944", "O 3.270 0.766 0.566", "H -4.879 -0.844 1.863", "H -1.018 -1.138 -1.376", "H 1.867 -1.424 2.936", "H -0.560 -2.021 3.047", "H 0.144 0.248 2.269", "H -3.936 -1.067 -0.452", "H -2.520 -0.130 1.402", "H -3.118 -2.569 1.393", "H 0.242 0.333 -2.636", "H -1.550 2.682 -0.261", "H -0.925 1.438 0.659", "H -1.154 1.193 -1.011", "H 0.073 2.237 -0.442", "H 1.459 1.233 -2.258", "H 1.657 -0.664 -1.577", "H 2.395 1.980 -0.343", "H 2.214 3.359 -1.071", "H 2.840 -0.025 0.170", "H 3.008 0.749 1.500"]}, "run_times": ["search by a learned potential (OrbMol-v2) plus a model of solvation (30 atoms): 829 s on 32 vCPUs (AMD EPYC).", "convergence of saddles, with the descents to their ends, by B3LYP-D4 in C-PCM water, in PySCF, 3 runs (30 atoms): 1,012 to 1,259 s each on 16 vCPUs (Intel Xeon).", "relaxation of the lowest candidates by B3LYP-D4 in C-PCM water, in PySCF, 4 runs (30 atoms): 511 to 867 s each on 16 vCPUs (AMD EPYC, Intel Xeon).", "vibrations by B3LYP-D4 in C-PCM water, in PySCF, 7 runs (30 atoms): 733 to 977 s each on 32 vCPUs (AMD EPYC, Intel Xeon).", "search by a learned potential (OrbMol-v2) plus a model of solvation, 2 runs (13 to 17 atoms): 92 to 483 s each on 16 vCPUs (AMD EPYC, Intel Xeon).", "relaxation of the lowest candidates by B3LYP-D4 in C-PCM water, in PySCF, 5 runs (2 to 17 atoms): 12 to 197 s each on 4 vCPUs (AMD EPYC, Intel Xeon).", "vibrations by B3LYP-D4 in C-PCM water, in PySCF, 2 runs (13 to 17 atoms): 135 to 161 s each on 16 vCPUs (AMD EPYC).", "search by a learned potential (OrbMol-v2) plus a model of solvation, 3 runs (2 to 10 atoms): 11 to 236 s each on 4 vCPUs (AMD EPYC).", "vibrations by B3LYP-D4 in C-PCM water, in PySCF, 3 runs (2 to 10 atoms): 7 to 152 s each on 4 vCPUs (AMD EPYC, Intel Xeon).", "def2-TZVPD single points in PySCF, in four functionals in SMD water, and in ωB97M-V also in C-PCM and a vacuum, 7 runs (30 atoms): 550 to 827 s each on 8 vCPUs (AMD EPYC).", "def2-TZVPD single points in PySCF, in four functionals in SMD water, and in ωB97M-V also in C-PCM and a vacuum, 5 runs (2 to 17 atoms): 11 to 171 s each on 4 vCPUs (AMD EPYC)."]}